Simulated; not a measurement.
{"formula": "MnPt6Zn", "space_group": "P4/mmm", "property": "magnetocrystalline anisotropy and orbital moments", "method": {"name": "r²SCAN with spin–orbit coupling, in the projected form, by second variation, summed by tetrahedra", "program": "dft", "known_error": "On 20 ferromagnetic metals in our tests, given their measured structures and orders, it had the measured easy direction for 16 and the anisotropy constant within a factor of two for 10, but another order can reverse its sign. r²SCAN has no unique form for spins that can tilt. On 60 random magnets with small cells, in the DFT code but with smearing, older PAW data and coarser k-meshes, the spin–orbit part in its multicollinear form, which we trust less, differed from the projected form's by a median of 21%, and had the other sign for 6. In the projected form, second variation came within 10% of self-consistent runs for 56 of the 58 of those that had both."}, "notes": ["With so heavy an element, second variation can be a third off a self-consistent result.", "The anisotropy is for 0 K, and includes the dipolar energy. We haven't tested the orbital moments against measurements.", "An element's sites are numbered as they come in the structure.", "The remaining notes are on the crystal's structure and ground state.", "r²SCAN can give a metal moments that are too large, or that the real one lacks, and can choose the wrong order."], "structure": {"cell": {"a": 3.905, "c": 7.785}, "sites": [["Mn", "1a", 0, 0, 0], ["Pt", "1c", 0.5, 0.5, 0], ["Pt", "1d", 0.5, 0.5, 0.5], ["Pt", "4i", 0, 0.5, 0.2507], ["Zn", "1b", 0, 0, 0.5]], "relaxed_in": "r²SCAN", "starting_structure": "a calculated one from the Alexandria database"}, "values": {"anisotropy_constant_MJ_per_m3": -1.53, "anisotropy_energy_meV_per_magnetic_atom": -1.1, "easy_plane_at_right_angles_to": "c", "direction_is_clear_of_the_k_point_error": true, "field_that_turns_it_out_of_the_plane_T": 9.0, "spin_magnetisation_T": 0.43, "orbital_moments_μB": {"spins along c": {"Mn": 0.024, "Pt1": 0.009, "Pt2": 0.007}, "spins along a": {"Mn": 0.03, "Pt1": -0.002, "Pt2": 0.011}}}, "ground_state": {"method": "r²SCAN", "program": "dft", "energy_above_hull_meV_per_atom": 0, "magnetic_order": "ferromagnetic"}, "notes_on_the_results": {"notes": ["Spin–orbit coupling is added to the collinear state by second variation. In r²SCAN the spin moments within atomic spheres are Mn 4.05, Pt1 0.12, Pt3 0.07 μB.", "The spins lie in the plane at right angles to c. Along c they cost 1.14 meV per magnetic atom more, so K = −1.53 MJ/m³, to within about 0.05 from the k-points and how they are summed.", "In meV per magnetic atom, the energy along a less that along c is made of −1.10 from spin–orbit coupling in second variation with smearing, +0.02 from removing the smearing and −0.06 from the dipolar fields between the atoms (without a sample's shape). Half the change in each element's spin–orbit energy is Mn +0.13, Pt −1.07, Zn +0.01. That splits what two elements cause together equally between them, and would add up to the first part if second order were exact.", "Orbital moments are means over a site's atoms, projected on orthogonalised (Löwdin) atomic orbitals, in second variation, and positive where parallel to the atom's spin.", "As a magnet it has no easy axis, and so no magnetic hardness.", "The dipolar part is summed over the spin density of the run without spin–orbit coupling. It leaves out each atom's field on itself, taking an atom to be all the points that lie nearest to it.", "In its projected form, r²SCAN sees the spin density only along the direction that is being tested, so a tilt of the spins away from that direction has no exchange field.", "The finest k-mesh has 11,664 points. The directions' energies are summed on it by tetrahedra, which have no smearing but converge more slowly with the k-mesh. The density, the spin and orbital moments and the elements' shares have a Gaussian smearing of 0.1 eV. The PAW data and the cutoff, of 627 eV, are the defaults of the DFT code."]}, "run_times": {"this_property": ["r²SCAN single point (8 atoms, 432 k-points, spin-polarised): 23 s on 4 vCPUs (Intel Xeon).", "NumPy and SciPy, dipolar sum over the spin density: 3 s on 4 vCPUs (Intel Xeon).", "r²SCAN single point with force-theorem magnetic anisotropy, continued from the converged state, 2 runs (8 atoms, 432 k-points, spin-polarised): 2.9 min (3,456-point k-mesh for the non-self-consistent bands) and 9.7 min (11,664-point k-mesh for the non-self-consistent bands) on 4 vCPUs (Intel Xeon).", "Together these used 52 vCPU-minutes."]}}